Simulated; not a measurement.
{"formula": "CsC10", "space_group": "Im-3", "property": "electric field gradients and quadrupole couplings", "method": {"name": "r²SCAN", "program": "dft", "known_error": "In our tests on 74 crystals, 83 quadrupole couplings of various elements lay typically 10% from the measured ones, and within 25% four times in five, though small ones can be far off."}, "notes": ["The gradients are for atoms at rest. Vzz is the tensor's principal value of largest size. A coupling is the size of eQVzz/h, for the isotope's tabulated quadrupole moment Q (Stone, IAEA, INDC(NDS)-0833, 2021). A site's number counts its element's sites in the structure's order."], "caution": "Some of these results are doubtful; see the notes after them.", "values": {"sites": {"Cs": {"Vzz_1e21_V_per_m2": 6.57, "asymmetry": 0.91, "Vzz_axis": "along ⟨100⟩", "isotope": "133Cs", "quadrupole_coupling_size_MHz": 0.545, "highest_NQR_line_MHz": 0.106}, "C1": {"Vzz_1e21_V_per_m2": 1.21, "asymmetry": 0.02}, "C2": {"Vzz_1e21_V_per_m2": 1.28, "asymmetry": 0.07}, "C3": {"Vzz_1e21_V_per_m2": 1.19, "asymmetry": 0.16}}}, "structure": {"cell": {"a": 11.861}, "sites": [["Cs", "12e", 0.2222, 0, 0.5], ["C", "24g", 0, 0.06, 0.2937], ["C", "48h", 0.0607, 0.2185, 0.1949], ["C", "48h", 0.0984, 0.1206, 0.2559]], "relaxed_in": "r²SCAN", "starting_structure": "a measured one from the Crystallography Open Database"}, "ground_state": {"method": "r²SCAN", "program": "dft", "energy_above_hull_meV_per_atom": 249, "magnetic_order": "none"}, "notes_on_the_results": {"notes": ["Where the asymmetry is near 1, Vzz's sign and axis say little.", "The remaining notes are on the crystal's structure and ground state.", "At its size, the gap in r²SCAN is typically 20 to 40% too narrow, by our tests, and can be under half the real one."]}, "run_times": {"this_property": ["r²SCAN single point with electric field gradients (66 atoms, 4×4×4 k-mesh): 10 s on 16 vCPUs (Intel Xeon)."]}}